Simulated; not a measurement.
{"formula": "Ru2Ir3", "space_group": "C2/c", "property": "orbital make-up of the electronic states", "method": {"name": "r²SCAN, with Löwdin's projections of the states", "program": "our DFT code", "known_error": "In our tests on 61 crystals, our DFT code and VASP agreed within 0.05 eV on a centre and 1 point on a share nine times in ten, but another choice of orbitals often changes a share by 10 to 60% of itself, and typically moves a centre by 0.1 eV, or by 0.3 for an early metal's d and 0.7 for a metal's p."}, "notes": ["Our DFT code projects the states on free atoms' orbitals, made orthogonal by Löwdin's method, and our own script averages over energy, so counts and shares are approximate.", "A shell's centre is the mean energy of the middle 80% of its filled states, over all its element's atoms, and its marks are the means around their 10% and 90% points. Its count includes its share of the bonds, so a formally empty shell has one too.", "Energies are from the Fermi level, and states are counted down to −12 eV. A shell may have gaps between its marks, so its centre is a mean and needn't be a level. Weight in a distant band can pull a mark far out, and the centre too.", "Densities of states are of both spins, and are converged to about 5%, except beside narrow peaks and in dips. Those at the Fermi level are averaged over about 0.1 eV, so beside a steep edge they take in its tail.", "The rest of the states lies in shells that aren't named, such as most elements' outer s, or in no orbital, as between the atoms. Most metals' empty p shells aren't projected on, so their neighbours' counts and shares take in part of that weight.", "These states are calculated without spin–orbit coupling, which would split Ir 5d."], "values": {"filled_shells": {"Ru 4d": {"electrons_per_atom": 7.2, "centre_eV": -3.54, "lower_mark_eV": -6.6, "upper_mark_eV": -0.9}, "Ir 5d": {"electrons_per_atom": 7.8, "centre_eV": -4.17, "lower_mark_eV": -6.8, "upper_mark_eV": -1.2}}, "states_at_the_fermi_level_per_eV_per_atom": 0.92, "mean_states_per_eV_per_atom_in_ranges_from_the_fermi_level": {"−1.5 to 0 eV": 0.77, "−0.3 to 0 eV": 0.84, "0 to 0.3 eV": 1.06, "0 to 1.5 eV": 1.32}, "shares_at_the_fermi_level_percent": {"Ir 5d": 53, "Ru 4d": 42, "the rest": 5}, "states_at_the_fermi_level_per_eV_per_atom_of_its_element": {"Ru 4d": 0.98, "Ir 5d": 0.82}}, "structure": {"cell": {"a": 9.084, "b": 4.718, "c": 6.961, "beta": 110.99}, "sites": [["Ru", "8f", 0.2011, 0.1672, 0.1505], ["Ir", "4e", 0, 0.834, 0.25], ["Ir", "8f", 0.1011, 0.3329, 0.4506]], "relaxed_in": "r²SCAN", "starting_structure": "a calculated one from the Alexandria database"}, "ground_state": {"method": "r²SCAN", "program": "our DFT code", "energy_above_hull_meV_per_atom": 17, "magnetic_order": "none"}, "notes_on_the_results": {"notes": ["Within 1.5 eV of the Fermi level the density of states, per eV and atom and averaged over about 0.1 eV, is highest (1.87) at +0.95 eV. It stays above half of that from +0.03 to +1.33 eV. Within 1.5 eV of the Fermi level it is lowest (0.34) at the upper end of that range."]}, "run_times": {"this_property": ["Our DFT code, r²SCAN single point with density of states (10 atoms, 486 k-points, 2,560-point k-mesh for the density of states): 38 s on 16 vCPUs (AMD EPYC)."]}}